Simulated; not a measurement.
{"formula": "La2ZnAs4", "space_group": "I-4m2", "property": "electric field gradients and quadrupole couplings", "method": {"name": "r²SCAN", "program": "dft", "known_error": "In our tests on 74 crystals, 83 quadrupole couplings of various elements lay typically 10% from the measured ones, and within 25% four times in five, though small ones can be far off."}, "notes": ["The gradients are for atoms at rest. Vzz is the tensor's principal value of largest size. A coupling is the size of eQVzz/h, for the isotope's tabulated quadrupole moment Q (Stone, IAEA, INDC(NDS)-0833, 2021). A site's number counts its element's sites in the structure's order."], "caution": "Some of these results are doubtful; see the notes after them.", "values": {"sites": {"La": {"Vzz_1e21_V_per_m2": -6.3, "asymmetry": 0.87, "isotope": "139La", "quadrupole_coupling_size_MHz": 31.4, "highest_NQR_line_MHz": 6.18}, "Zn": {"Vzz_1e21_V_per_m2": -0.11, "asymmetry": 0.0, "isotope": "67Zn", "quadrupole_coupling_size_MHz": 0.312, "highest_NQR_line_MHz": 0.094}, "As1": {"Vzz_1e21_V_per_m2": -7.92, "asymmetry": 0.34, "Vzz_axis": "at right angles to c", "isotope": "75As", "quadrupole_coupling_size_MHz": 59.6, "highest_NQR_line_MHz": 30.3}, "As2": {"Vzz_1e21_V_per_m2": -35.3, "asymmetry": 0.25, "Vzz_axis": "along c", "isotope": "75As", "quadrupole_coupling_size_MHz": 265, "highest_NQR_line_MHz": 134}}}, "structure": {"cell": {"a": 4.02, "c": 20.723}, "sites": [["La", "4e", 0, 0, 0.1202], ["Zn", "2c", 0, 0.5, 0.25], ["As", "4e", 0, 0, 0.3221], ["As", "4f", 0, 0.5, 0.0004]], "relaxed_in": "r²SCAN", "starting_structure": "a calculated one from the Materials Project"}, "ground_state": {"method": "r²SCAN", "program": "dft", "energy_above_hull_meV_per_atom": 66, "magnetic_order": "none"}, "notes_on_the_results": {"notes": ["By Löwdin's projections, As1's p orbital along the axis of Vzz holds 1.37 electrons, and the two across it 1.37 each on average; As2's p orbital along the axis of Vzz holds 1.45 electrons, and the two across it 0.99 each on average. These counts move charge from anions to cations, so they compare only between sites with like neighbours, and to about 0.03 electron. In our tests such counts followed large changes of a gradient, but not always those of about 10%.", "At La and Zn, a coarser mesh of k-points may change the gradient by up to a quarter, or by 0.04 × 10²¹ V/m² where it is small.", "Where the asymmetry is near 1, Vzz's sign and axis say little."]}, "run_times": {"this_property": ["r²SCAN single point with electric field gradients (7 atoms, 2,700 k-points): 15 s on 16 vCPUs (AMD EPYC).", "r²SCAN single point with electric field gradients (7 atoms, 1,152 k-points): 79 s on 4 vCPUs (Intel Xeon).", "r²SCAN single point (7 atoms, 576 k-points): 54 s on 4 vCPUs (Intel Xeon).", "Together these used 13 vCPU-minutes."]}}